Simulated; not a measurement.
{"title": "On β-Si₃N₄(0001) with 6.0 F and 6.0 NH per nm², one Si atom takes 1 CH₃COO in exchange for the surface's halide", "sort": "ligand exchange", "process": "A model of a step in thermal atomic layer etching. Materials and reagents are varied systematically, so this pair needn't be a known or workable etch.", "surface": "β-Si₃N₄(0001) with 6.0 F and 6.0 NH per nm². The reacting atom is one of the top Si atoms, chosen for its bonds to F. It starts with 3 N and 1 F as neighbours, of which 1 F is terminal.", "notation": "Each energy is that of its equation's right side less the left, so it's negative where energy is released. What isn't in square brackets is a gas.", "series": [{"series": "On fluorides and fluorinated surfaces, a metal atom takes 1 CH₃COO in exchange for the surface's halide", "what_changes": "the surface", "here": "β-Si₃N₄(0001) with 6.0 F and 6.0 NH per nm²"}, {"series": "On β-Si₃N₄(0001) with 6.0 F and 6.0 NH per nm², one Si atom takes 1 of an anionic ligand in exchange for the surface's halide", "what_changes": "the ligand", "here": "CH₃COO"}], "method": {"slab": "The slab was cut from the bulk crystal, with five atomic planes. Its lowest layers are held at the bulk's places, and their cut bonds are capped with H. Its top was annealed with the learned potential PET-MAD-S 1.6, and r²SCAN+rVV10 then chose among several forms. For this record DFT relaxed all but the 60 held atoms of the slab's 141 (Si₄₅N₆₀H₂₇F₉), in a periodic cell of 13.16 by 13.16 Å at 120° (1.50 nm²) that is 27.5 Å high.", "dft": "Plane-wave PAW DFT in our DFT code, with a cutoff of 570 eV (around which the plane waves fade out), the Γ point alone, Gaussian smearing of 0.02 eV and a dipole correction. Each gas is one molecule in a box, at the same cutoff. Structures were converged on r²SCAN+rVV10's own forces, to 0.03 eV/Å unless a doubt says otherwise, by our optimiser, in which a learned potential only chooses the next point. Each energy is then a single point with a search for lower electronic states, magnetic ones included. The values in HSE06-D3(BJ), rev-vdW-DF2, RPBE and ωB97M-V are such single points on r²SCAN+rVV10's structures, and not those methods' own minima or saddles. RPBE has no dispersion term, so can put a state that dispersion binds, as it does a large adsorbed molecule, far too high.", "search": "Each changed surface was searched with the potential PET-MAD-S 1.6, learned from r²SCAN without spin, with D3(BJ) added, in 144 relaxations from random starts, short hot dynamics, ligands placed anew and hops of anions. Only forms in which every ligand is whole and bonded to the reacting atom, and no other metal atom has moved by over 1.6 Å, were counted. None was counted in which a bridge between two other Si has opened. Molecules' shapes and spins were searched with the learned potential OrbMol-v2. DFT relaxed the lowest one or few of each, and its own lowest is given. A lower form may exist."}, "known_errors": ["This sort missed our check against the temperatures at which chlorosilanes and TiCl₄ begin to etch fluoride powders, which tests only an order. Over 17 cases, the energy of an atom's whole removal from one flat face in r²SCAN+rVV10 put 28 of 38 like pairs (74%) in the measured order, where the mark was 75% and chance gives 50%. Those cases rest on seven slabs, and no other ligand or sort of surface was tested.", "A search with twice the effort and another seed led DFT to a form of one of the changed surfaces over 0.1 eV lower in 11 of 46 repeated cases (by up to 1.33 eV). Those repeats were made without any deeper search. On halides, slabs with 1.5 to 2.1 times the atoms changed 12 cases' energies by 0.076 eV on average (2.1% of their mean size), and by at most 0.22. VASP, on the same structures and where it found the same total moments, changed 26 cases' energies by 0.035 eV on average (1.3% of their mean size), and by at most 0.18. A finer k-mesh changed 24 cases' energies by 0.007 eV on average (0.2% of their mean size), and by at most 0.08.", "With two or more ligands on the atom, one search alone can miss a far lower form. ", "Molecules and crystals passed our check of the changes between like cases, against measured or tabulated enthalpies, which include the vibrations that these energies lack. r²SCAN+rVV10's mean errors, with their shares of the enthalpies' mean size, were 0.17 eV (5%) for 19 sublimations of halides, 0.10 eV (9%) for 13 gaseous dimers and adducts, 0.31 eV (33%) for 9 gas reactions that each exchange two to four F for Cl (half of it from InF₃ alone) and 0.33 eV (35%) for 4 reactions that form gaseous acetylacetonates. In the first two groups its values mostly lie above the enthalpies. On r²SCAN+rVV10's structures the four shares were 4, 8, 50 and 52% in HSE06-D3(BJ); 11, 10, 39 and 46% in rev-vdW-DF2; 43, 42, 41 and 53% in RPBE; 4, 5, 35 and 24% in ωB97M-V.", "Energies are electronic ones, extrapolated to no smearing, with no zero-point, thermal or entropy terms and no spin–orbit coupling. They hold for this slab and coverage, and the slab's size wasn't varied for this case.", "These are differences between minima. No barrier was calculated, nor any decomposition of the ligands, and each gas is the one written molecule, though some would condense or form larger ones."], "values": [{"quantity": "energy to take up the last ligand from its acid", "definition": "[the starting surface] + CH₃COOH → [the surface with 1 CH₃COO on its Si atom and 1 F fewer] + HF", "eV": {"r²SCAN+rVV10": 0.54, "HSE06-D3(BJ)": 0.45, "rev-vdW-DF2": 0.51, "RPBE": 0.85, "ωB97M-V": 0.46}, "agreement": "The 4 methods with dispersion agree on the sign, and span 0.09 eV, or 17% of r²SCAN+rVV10's value. RPBE, without dispersion, has the same sign as r²SCAN+rVV10."}], "states": {"about": "All of these are r²SCAN+rVV10's, unless a key names another method. An atom's number is its place in the cell, and a bonded neighbour is any atom within about 1.3 times the sum of the covalent radii. A slab's gap and edges are those of the whole thin slab at its k-points, surface states and underside included, so they aren't the material's own. The dipole is the whole cell's, and is positive where its positive end is on top. Numbers differ from state to state. Positions are those of the reacting atom, its ligands and their bonded neighbours, or of the atoms around a vacancy, with the vacuum along +z.", "each": [{"state": "the starting surface", "formula": "Si₄₅N₆₀H₂₇F₉", "bonded_neighbours_Å": {"Si85": "F133 1.59, N99 1.69, N94 1.71, N79 1.72"}, "bonds_that_tie_it_to_the_surface_Å": {"Si85": [1.69, 1.71, 1.72]}, "bader_charges_e": {"Si85": 3.27}, "gap_eV": {"r²SCAN+rVV10": 4.66, "HSE06-D3(BJ)": 5.05}, "band_edges_from_the_vacuum_eV": {"r²SCAN+rVV10": {"highest_filled": -6.26, "lowest_empty": -1.6}, "HSE06-D3(BJ)": {"highest_filled": -6.92, "lowest_empty": -1.87}}, "dipole_e_Å": -0.94, "positions_Å": "N79 2.00 1.40 11.54; Si85 1.55 2.22 12.98; N94 2.19 3.80 13.13; N99 -0.14 2.35 12.94; F133 2.05 1.40 14.25"}, {"state": "the surface with 1 CH₃COO on its Si atom and 1 F fewer", "formula": "Si₄₅C₂H₃₀N₆₀O₂F₈", "other_starts_relaxed_by_dft_lie_higher_by_eV": [0.07], "bonded_neighbours_Å": {"Si85": "O141 1.68, N99 1.69, N94 1.72, N79 1.73"}, "bonds_that_tie_it_to_the_surface_Å": {"Si85": [1.69, 1.72, 1.73]}, "ligands'_bonds_to_metal_atoms_Å": ["CH₃COO: O141–Si85 1.68"], "rise_from_its_starting_place_Å": 0.01, "bader_charges_e": {"Si85": 3.25, "O141": -1.43, "O144": -1.22, "sum over the ligands": -0.85}, "gap_eV": {"r²SCAN+rVV10": 4.66, "HSE06-D3(BJ)": 5.05}, "band_edges_from_the_vacuum_eV": {"r²SCAN+rVV10": {"highest_filled": -6.08, "lowest_empty": -1.42}, "HSE06-D3(BJ)": {"highest_filled": -6.73, "lowest_empty": -1.68}}, "dipole_e_Å": -0.78, "positions_Å": "N79 2.00 1.40 11.55; Si85 1.54 2.22 12.99; N94 2.19 3.80 13.13; N99 -0.15 2.36 12.94; O141 2.09 1.34 14.31; C142 1.51 1.45 15.53; C143 2.06 0.46 16.50; O144 0.65 2.25 15.76; H145 1.73 -0.54 16.21; H146 3.15 0.45 16.48; H147 1.70 0.67 17.50"}, {"state": "CH₃COOH", "formula": "C₂H₄O₂", "bonded_neighbours_Å": {"H1": "O2 0.97"}, "bader_charges_e": {"H1": 0.59, "O5": -1.23}}, {"state": "HF", "formula": "HF", "bonded_neighbours_Å": {"H1": "F2 0.92"}, "bader_charges_e": {"H1": 0.72, "F2": -0.72}}]}, "notes_on_the_results": {"doubts": ["The crystal's own narrow channels run straight through the slab, to its held back. Its lowest empty level lies at its back."]}, "run_times": ["r²SCAN+rVV10 relaxation in our DFT code, with the learned potential PET-MAD choosing the steps, 3 runs (141 to 147 atoms): 58 to 93 s each on 16 vCPUs (AMD EPYC).", "r²SCAN+rVV10 single point in our DFT code, with a search for lower electronic states, 3 runs (141 to 147 atoms): 66 to 179 s each on 16 vCPUs (AMD EPYC, Intel Xeon).", "search for low forms with the learned potential PET-MAD and D3(BJ) (141 atoms): 2,377 s on 32 vCPUs (Intel Xeon).", "rev-vdW-DF2 single point in our DFT code, with a search for lower electronic states, 2 runs (141 to 147 atoms): 42 to 118 s each on 16 vCPUs (AMD EPYC, Intel Xeon).", "RPBE single point in our DFT code, with a search for lower electronic states, 2 runs (141 to 147 atoms): 34 to 47 s each on 16 vCPUs (AMD EPYC, Intel Xeon).", "HSE06-D3(BJ) single point in our DFT code, with a search for lower electronic states (141 atoms): 18 s on one H200.", "ωB97M-V single point in our DFT code, with a search for lower electronic states (141 atoms): 32 s on one H200.", "search for low forms with the learned potential PET-MAD and D3(BJ) (147 atoms): 2,144 s on 16 vCPUs (Intel Xeon).", "HSE06-D3(BJ) single point in our DFT code, with a search for lower electronic states (147 atoms): 333 s on 16 vCPUs (AMD EPYC).", "ωB97M-V single point in our DFT code, with a search for lower electronic states (147 atoms): 1,067 s on 16 vCPUs (AMD EPYC 9755).", "search for a molecule's low forms with the learned potential OrbMol-v2, 2 runs (2 to 8 atoms): 14 to 16 s each on 8 vCPUs (AMD EPYC, Intel Xeon).", "r²SCAN+rVV10 relaxation of a molecule in our DFT code, with the learned potential OrbMol-v2 choosing the steps, 2 runs (2 to 8 atoms): 12 to 18 s each on 16 vCPUs (AMD EPYC).", "r²SCAN+rVV10 single point of a molecule in our DFT code, with a search for lower electronic states, 2 runs (2 to 8 atoms): 32 to 40 s each on 8 vCPUs (AMD EPYC).", "rev-vdW-DF2 single point of a molecule in our DFT code, with a search for lower electronic states, 2 runs (2 to 8 atoms): 18 to 25 s each on 8 vCPUs (AMD EPYC).", "RPBE single point of a molecule in our DFT code, with a search for lower electronic states, 2 runs (2 to 8 atoms): 9 to 12 s each on 8 vCPUs (AMD EPYC).", "HSE06-D3(BJ) single point of a molecule in our DFT code, with a search for lower electronic states, 2 runs (2 to 8 atoms): 19 to 28 s each on 8 vCPUs (AMD EPYC).", "ωB97M-V single point of a molecule in our DFT code, with a search for lower electronic states, 2 runs (2 to 8 atoms): 66 to 117 s each on 8 vCPUs (AMD EPYC)."]}